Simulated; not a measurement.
{"formula": "Nb3Pb", "space_group": "Pm-3n", "property": "relaxed structure and ground state", "method": {"name": "revPBE+D3", "program": "dft", "in_general": "The crystal is relaxed with density functional theory in a plane-wave PAW code, using revPBE+D3, with spin. That is revPBE, a GGA functional, with the D3(BJ) correction for dispersion forces. DFT starts from a learned potential's guess (PET-MAD or PET-OMat) where that lies near the starting structure, and from the starting structure too where the guess goes far. A few collinear magnetic orders are tried wherever a moment survives, and the relaxation keeps the starting symmetry unless such an order lowers it. All this is at 0 K, for perfectly ordered crystals, without zero-point energy, spin–orbit coupling or a Hubbard U."}, "values": {"volume_Å3_per_atom": 18.3, "density_g_per_cm3": 11.02, "formation_energy_eV_per_atom": 0.078, "band_gap_eV": 0.0, "magnetic_order": "none"}, "structure": {"cell": {"a": 5.27}, "sites": [["Nb", "6c", 0.25, 0, 0.5], ["Pb", "2a", 0, 0, 0]], "relaxed_in": "revPBE+D3", "starting_structure": "a measured one from the Crystallography Open Database", "before_relaxation": {"space_group": "Pm-3n", "cell": {"a": 5.27}, "sites": [["Nb", "6c", 0.25, 0, 0.5], ["Pb", "2a", 0, 0, 0]]}}, "measured": ["Measured at an unlisted temperature: a = 5.270 Å (Monatshefte für Chemie 94, 473, 1963; COD 1523834). The relaxed volume is the same."], "notes_on_the_results": {"notes": ["Relaxed Nb₃Pb: space group Pm-3n, 8 atoms in the primitive cell, 18.30 Å³ per atom, 11.02 g/cm³", "Neighbours: Nb has 10 Nb (2 at 2.64 and 8 at 3.23 Å) and 4 Pb at 2.95 Å. Pb has 12 Nb at 2.95 Å [icosahedron].", "Formation energy: 0.078 eV per atom, from bcc Nb (space group Im-3m) and fcc Pb (space group Fm-3m).", "Magnetism: no moments. No lower state came from starting with parallel or opposed spins. The first, coarse run had moments, which died in the relaxation.", "Band gap (revPBE+D3): none, so it is a metal. The density of states at the Fermi level, averaged over about 0.1 eV, is 1.70 per eV per atom."]}, "run_times": {"this_calculation": ["revPBE+D3 single point, 11 runs: from 4 s (8 atoms, 256 k-points, light settings) to 39 s (16 atoms, 128 k-points, spin-polarised, light settings) on 4 vCPUs, summing to 3.2 min.", "revPBE+D3 relaxation (8 atoms, 256 k-points, spin-polarised, 5 steps): 34 s on 4 vCPUs (Intel Xeon).", "revPBE+D3 single point with band energies, 2 runs (8 atoms, 500 k-points, bands at 78 k-points): 23 to 30 s each on 4 vCPUs (Intel Xeon).", "s-dftd3, D3 dispersion energies at several volumes (8 atoms): 2 s on 4 vCPUs (AMD EPYC).", "Together these used 19 vCPU-minutes."]}}